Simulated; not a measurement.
{"formula": "SiO2", "space_group": "P3_221", "property": "point defect", "of": {"defect": "interstitial P"}, "method": {"name": "r²SCAN supercell at one k-point, searched from several starting structures in PBEsol, corrected for its size, and set against HSE06's band edges", "program": "VASP 6.6.1, with our DFT code for the band edges and the permittivity, and pydefect 0.10.1 for the correction", "known_error": "This sort of defect wasn't checked systematically, but donors' levels deeper than 0.1 eV were 0.4 eV from measured ones on average, and anion vacancies' 0.6 eV; formation energies were 0.5 eV off for Schottky and Frenkel pairs, nearly all in halides, and a like calculation of neutral oxygen vacancies was 0.8 eV off."}, "notes": ["Charges from +3 to −3 were calculated, in a supercell of 72 atoms whose images lie 9.8 Å apart. There, at one mean-value k-point, away from Γ, VASP relaxed 33 defect structures with PBEsol, and then, with r²SCAN, the best at each charge that the defect held. A relaxation stops, often at its first step in the second functional, once it is predicted to gain under 4 meV more in the first or 8 meV in the second, and that gain is counted. One that runs out of steps may have up to 50 meV left. The size correction (after Kumagai and Oba) uses a static permittivity of 4.4 to 4.6 by axis.", "Each charge's spin was chosen at a k-point that splits degenerate levels, and in PBEsol unless another came close there, so a higher one may be the true one. Only its likeliest places were calculated, so a lower one may have been missed. Only the nearest neighbours are listed, so longer bonds may be left out.", "The remaining notes are on the crystal's structure and ground state.", "The gap in r²SCAN is typically 20 to 30% too narrow, by our tests."], "caution": "Some of these results are doubtful; see the notes after them.", "structure": {"cell": {"a": 4.923, "c": 5.418}, "sites": [["Si", "3a", 0.4693, 0, "2/3"], ["O", "6c", 0.1448, 0.7315, 0.5483]], "relaxed_in": "r²SCAN", "starting_structure": "a measured one from the Crystallography Open Database"}, "values": {"stable_charges": null, "transition_levels": null, "formation_energy_with_fermi_level_at_valence_band_top_eV": null, "formation_energy_with_fermi_level_in_mid_gap_eV": null}, "ground_state": {"method": "r²SCAN", "program": "our DFT code", "energy_above_hull_meV_per_atom": 0, "magnetic_order": "none"}, "notes_on_the_results": {"notes": ["The band edges are HSE06's, by our DFT code, 7.8 eV apart. Aligned by the mean electrostatic potential, HSE06's valence-band top lies 0.88 eV below r²SCAN's, and its conduction-band bottom 0.30 eV above r²SCAN's, whose gap is 6.60 eV with the supercell's settings. Unless it is said below, a deep level stays put while those edges move, so its depth changes by that edge's shift.", "The defect's levels aren't settled, since at a charge of +3 and −3 the whole cell rearranged. Started from the same rearrangement, the perfect supercell gains nothing that matters in PBEsol, so the rearrangement is the defect's own, and reaches too far for this cell.", "The study goes on without counting those runs of the defect, so none of the numbers below is settled. As the Fermi level rises through the gap, the defect's charge goes from +3 to +2, then +1, then 0, then −1, then −2, then −3. (+3/+2) lies 1.05 eV above the valence-band top and 6.73 eV below the conduction-band bottom. (+2/+1) lies 2.66 eV above the valence-band top and 5.12 eV below the conduction-band bottom. (+1/0) lies 3.30 eV above the valence-band top and 4.48 eV below the conduction-band bottom. (0/−1) lies 5.24 eV above the valence-band top and 2.54 eV below the conduction-band bottom. (−1/−2) lies 7.44 eV above the valence-band top and 0.34 eV below the conduction-band bottom. (−2/−3) lies 7.55 eV above the valence-band top and 0.23 eV below the conduction-band bottom.", "At a charge of −3, it has 4 Si at 2.23 to 2.55 Å and 2 O at 2.70 Å, and one O atom has moved 1.1 Å away from it. At a charge of −2, with one unpaired electron and 76% of the atoms' spin on one P and one O, it has 1 O at 2.04 Å and 2 Si at 2.12 Å, and one O atom has moved 2.5 Å off its site. At a charge of −1, it has 1 O at 1.58 Å, and one O atom has moved 1.9 Å off its site. At a charge of 0, with one unpaired electron and 70% of the atoms' spin on one P, it has 1 O at 1.66 Å, and 2 O atoms have moved 0.8 Å away from it. At a charge of +1, it has 2 O at 1.60 to 1.93 Å, and 3 O atoms have moved 0.7 to 0.8 Å off their sites.", "Formation energy, not settled: 4.96 eV with the Fermi level in mid-gap (−2.04 eV at the valence-band top and 1.86 eV at the conduction-band bottom), under the conditions of growth that favour the defect most, with a chemical potential, counted from the element at 0 K, of 0.00 eV for P, in equilibrium with elemental P. Where the energy is below zero, the defect would form until it had moved the Fermi level.", "At a charge of +1 the defect can capture an electron from the conduction-band bottom, which frees 4.48 eV. Its luminescence isn't settled, since its levels aren't, so these numbers are only for information. The atoms then move, by 5.5 amu^½ Å in mass-weighted distance, and give 3.03 eV to phonons, so the emission peaks at 1.45 eV. Of that relaxation, 0.38 eV is the correction for the cell's size, mostly for the ions' polarisation beyond it. The motion and its forces are only those within the cell. By the forces that set off that motion, the phonons' mean energy is 57 meV, and so the Huang–Rhys factor is 53. That makes the band 0.98 eV wide at half its height in the cold, and 1.09 eV at 300 K. The two states' parabolas cross 0.17 eV up, which is the classical barrier to capture without light. Any error in HSE06's gap passes into these energies.", "At a charge of +3, +1, −1 and −3 at least one starting structure didn't settle, or rearranged the whole cell, and is left out. That near the conduction-band bottom, and at so high a charge, (−2/−3) may not lie in the gap at all, given the error of the correction for the cell's size. The search stops at a charge of +3, though the defect has more electrons to lose. So a level may be missing, and the formation energy too high where the Fermi level is low.", "These further numbers aren't settled. States at a charge of +3 and −3 aren't counted, since the whole cell rearranged. If they are counted, then by r²SCAN's own states, at +3, +2, +1, 0, −1, −2 and −3, (+3/+2) lies 1.70 eV above the valence-band top, and (−1/−3) lies 0.69 eV below the conduction-band bottom.", "No functional gave this defect settled charges or levels, so there are none to compare. The defect wasn't calculated in DD-RSH-CAM.", "Across a series of dopants between the atoms in this crystal, r²SCAN and HSE06 agree on the trend of the levels that both give as values. Among 7 dopants, 26 pairs of those levels have the same charges and lie at least 5% of the gap apart in some functional, and both put 26 of these pairs in the same order. That leaves out any level that one of them doesn't settle, on which they may agree less. On whether a dopant can turn positive, negative, both or neither anywhere in the gap, they agree for 8 of the 8 whose stable charges both give. DD-RSH-CAM has too few of those levels to be compared."]}, "run_times": {"this_property": ["Our DFT code, r²SCAN single point (9 atoms, 5×5×5 k-mesh): 3 s on 4 vCPUs (AMD EPYC).", "Our DFT code, HSE06 single point with band energies (9 atoms, 4×4×4 k-mesh, bands at 3 k-points): 11 s on 16 vCPUs (AMD EPYC).", "Our DFT code, r²SCAN single point with band energies (9 atoms, 180 k-points, bands at 4 k-points): 4 s on 4 vCPUs (AMD EPYC).", "Our DFT code, r²SCAN DFPT Γ-point phonons, permittivity and Born charges with their ground state (9 atoms, 5×5×5 k-mesh, further k-points of its own for the field's response): 11 s on 16 vCPUs (AMD EPYC).", "pydefect, finite-size charge corrections, 48 runs: 1 to 4 s each on 4 vCPUs (AMD EPYC), summing to 97 s.", "Its runs, timed or not, include those on the perfect crystal, and any on an element, but not those behind its hull of competing phases."]}}